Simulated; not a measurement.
{"formula": "Gd6BCl12", "space_group": "R-3", "property": "Mössbauer parameters", "of": {"nucleus": "155Gd"}, "method": {"name": "r²SCAN+rVV10", "program": "dft", "known_error": "In our tests its isomer shifts missed 17 measured ones by 0.02 mm/s on average, of a range of 0.7."}, "notes": ["The parameters are for atoms at rest. Velocities are for the γ ray of 86.5 keV. The coupling is eQVzz, for the ground level's tabulated quadrupole moment Q of +1270 mb (Stone, IAEA, INDC(NDS)-0833, 2021).", "The isomer shift is against a source in SmPd₃, from the density at the nucleus by a straight line that is fitted to the measured shifts of 17 sites. Thirteen of those sites are in closely related silicides, and none is in an oxide. In our tests on three metals, Vzz was 0.4 to 1.6 times the measured one.", "Spin–orbit coupling is left out, which can move the gradients at and beside Gd. In our tests it moved some heavy elements' by next to nothing, and Bi's in Bi₂Se₃ by over half.", "The gradients are those of the magnetic state, whose order, uneven filling of the orbitals or slight distortion can give a site a gradient or an asymmetry that the structure's symmetry forbids.", "The remaining notes are on the crystal's structure and ground state.", "r²SCAN+rVV10 can choose the wrong magnetic order, or give one to a crystal that really has none."], "caution": "The crystal's structure or ground state is in some doubt; see the notes after the results.", "values": {"sites": {"Gd": {"isomer_shift_mm_per_s": 0.53, "quadrupole_coupling_mm_per_s": -2.96, "Vzz_1e21_V_per_m2": -6.73, "asymmetry": 0.69, "Vzz_axis": "towards a neighbouring Cl"}}}, "structure": {"cell": {"a": 14.123, "c": 8.905}, "sites": [["Gd", "18f", 0.0421, 0.1646, 0.8219], ["B", "3a", 0, 0, 0], ["Cl", "18f", 0.0313, 0.5865, 0.6643], ["Cl", "18f", 0.048, 0.1859, 0.3408]], "relaxed_in": "r²SCAN+rVV10", "starting_structure": "a guess, made by putting other elements into another crystal's structure, and relaxing or resizing it with learned potentials"}, "ground_state": {"method": "r²SCAN+rVV10", "program": "dft", "energy_above_hull_meV_per_atom": 21, "magnetic_order": "ferromagnetic", "kind_of_order_is_decided_in_this_method": false}, "notes_on_the_results": {"notes": ["No hyperfine field is given, since in our tests at Eu and Gd its contact part was 3 to 8 times the whole measured field.", "The remaining notes are on the crystal's structure and ground state.", "The magnetic order is undecided, since the lowest states are too close to rank with confidence.", "The gap depends on the order: in r²SCAN+rVV10 and on the same k-points, another state, with opposed spins and no net moment, has a gap that is 0.09 eV wider.", "In r²SCAN+rVV10, a gap as narrow as this crystal's is often half the real one, or less."]}, "run_times": {"this_property": ["r²SCAN+rVV10 single point with electric field gradients (19 atoms, 128 k-points, spin-polarised): 49 s on 16 vCPUs (AMD EPYC)."]}}